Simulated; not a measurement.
{"formula": "ScNi2Si", "space_group": "P6_3/mmc", "property": "Bader charges", "method": {"name": "r²SCAN, with Bader's analysis of the density", "program": "our DFT code", "known_error": "In our tests on over 100 crystals, our DFT code's and VASP's mean charges of an element differed by 0.01 e in the median, and by about 0.3 e at most, in perchlorates, where our DFT code's match a calculation with all the electrons."}, "notes": ["A Bader charge is not an oxidation state: in a salt it's usually smaller, and in an alloy it also counts how the atoms share the space.", "Our own script averages the atoms' charges, and gives any maximum of the density on a bond between two like atoms of a non-metal or metalloid to those atoms.", "Electrons between the atoms, as in an electride, count as an atom's unless the density has a maximum there."], "structure": {"cell": {"a": 3.908, "c": 8.228}, "sites": [["Sc", "2c", "1/3", "2/3", 0.25], ["Ni", "4f", "1/3", "2/3", 0.5757], ["Si", "2a", 0, 0, 0]], "relaxed_in": "r²SCAN", "starting_structure": "a calculated one from the Alexandria database"}, "values": {"mean_charges_e": {"Sc": 1.63, "Ni": -0.8, "Si": -0.02}, "mean_basin_volumes_Å3": {"Sc": 10.2, "Ni": 14.6, "Si": 15.0}}, "ground_state": {"method": "r²SCAN", "program": "our DFT code", "energy_above_hull_meV_per_atom": 40, "magnetic_order": "none"}, "run_times": {"this_property": ["Our DFT code, r²SCAN single point with Bader charges (8 atoms, 1,014 k-points): 38 s on 4 vCPUs (AMD EPYC)."]}}